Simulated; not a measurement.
{"formula": "HfCo4Ni", "space_group": "F-43m", "property": "electric field gradients and quadrupole couplings", "method": {"name": "r²SCAN", "program": "dft", "known_error": "In our tests on 74 crystals, none a known magnet or with a U, 83 quadrupole couplings lay typically 10% from the measured ones, but small ones can be far off, and in four salts with nearly degenerate d orbitals Fe's Mössbauer splittings were mostly 1.6 to 3 times too large."}, "notes": ["The gradients are for atoms at rest. Vzz is the tensor's principal value of largest size. A coupling is the size of eQVzz/h, for the isotope's tabulated quadrupole moment Q (Stone, IAEA, INDC(NDS)-0833, 2021).", "Spin–orbit coupling is left out, which can move the gradients at and beside Hf. In our tests it moved some heavy elements' by next to nothing, and Bi's in Bi₂Se₃ by over half.", "The gradients are those of the magnetic state, whose order, uneven filling of the orbitals or slight distortion can give a site a gradient or an asymmetry that the structure's symmetry forbids. Where it makes a site's atoms differ, the largest is given. An NQR line leaves out the hyperfine field of that order, which would split it.", "The remaining notes are on the crystal's structure and ground state.", "r²SCAN puts the magnetic metals Cr, Fe and Co too low in energy beside many of their compounds, so one that has been made can seem unstable, most of all where that element is among its competing phases.", "r²SCAN can give a metal moments that are too large, or that the real one lacks, and can choose the wrong order."], "structure": {"cell": {"a": 6.674}, "sites": [["Hf", "4a", 0, 0, 0], ["Co", "16e", 0.6244, 0.6244, 0.6244], ["Ni", "4c", 0.25, 0.25, 0.25]], "relaxed_in": "r²SCAN", "starting_structure": "a calculated one from the Alexandria database"}, "values": {"sites": {"Hf": {"Vzz_1e21_V_per_m2": 0.0}, "Co": {"Vzz_1e21_V_per_m2": -4.08, "asymmetry": 0.0, "Vzz_axis": "along ⟨111⟩", "isotope": "59Co", "quadrupole_coupling_size_MHz": 41.4, "highest_NQR_line_MHz": 8.87}, "Ni": {"Vzz_1e21_V_per_m2": 0.0}}}, "ground_state": {"method": "r²SCAN", "program": "dft", "energy_above_hull_meV_per_atom": 97, "magnetic_order": "ferromagnetic"}, "notes_on_the_results": {"notes": ["Among the atoms of Co, Vzz lies along 4 different directions.", "By Löwdin's projections, Co's d orbitals hold 7.76 electrons, and dxy + dx²−y² − (dxz + dyz)/2 − dz² is +0.05, with z along the axis of Vzz. These counts move charge from anions to cations, so they compare only between sites with like neighbours, and to about 0.03 electron. A positive imbalance makes Vzz more positive, but uneven p orbitals, which aren't counted, often outweigh it."]}, "run_times": {"this_property": ["r²SCAN single point with electric field gradients, 2 runs (6 atoms, spin-polarised): 3.5 min (14×14×14 k-mesh) and 4.8 min (17×17×17 k-mesh) on 4 vCPUs (Intel Xeon).", "r²SCAN single point (6 atoms, 11×11×11 k-mesh, spin-polarised): 60 s on 4 vCPUs (AMD EPYC).", "Together these used 37 vCPU-minutes."]}}